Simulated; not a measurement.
{"formula": "InGa3", "space_group": "P6_3/mmc", "property": "orbital make-up of the electronic states", "method": {"name": "r²SCAN, with Löwdin's projections of the states", "program": "our DFT code", "known_error": "In our tests on 61 crystals, our DFT code and VASP agreed within 0.05 eV on a centre and 1 point on a share nine times in ten, but another choice of orbitals often changes a share by 10 to 60% of itself, and typically moves a centre by 0.1 eV, or by 0.3 for an early metal's d and 0.7 for a metal's p."}, "notes": ["Our DFT code projects the states on free atoms' orbitals, made orthogonal by Löwdin's method, and our own script averages over energy, so counts and shares are approximate.", "A shell's centre is the mean energy of the middle 80% of its filled states, over all its element's atoms, and its marks are the means around their 10% and 90% points. Its count includes its share of the bonds, so a formally empty shell has one too.", "Energies are from the Fermi level, and states are counted down to −17 eV. A shell may have gaps between its marks, so its centre is a mean and needn't be a level. Weight in a distant band can pull a mark far out, and the centre too.", "Densities of states are of both spins, and are converged to about 5%, except beside narrow peaks and in dips. Those at the Fermi level are averaged over about 0.1 eV, so beside a steep edge they take in its tail.", "The rest of the states lies in shells that aren't named, such as most elements' outer s, or in no orbital, as between the atoms.", "These states are calculated without spin–orbit coupling, which would split In 5p."], "caution": "The crystal's structure or ground state is in some doubt; see the notes after the results.", "values": {"filled_shells": {"In 5s": {"electrons_per_atom": 1.2, "centre_eV": -4.57, "lower_mark_eV": -9.2, "upper_mark_eV": -0.9}, "In 5p": {"electrons_per_atom": 1.7, "centre_eV": -4.31, "lower_mark_eV": -9.2, "upper_mark_eV": -0.7}, "Ga 4s": {"electrons_per_atom": 1.3, "centre_eV": -5.02, "lower_mark_eV": -9.6, "upper_mark_eV": -1.1}, "Ga 4p": {"electrons_per_atom": 1.7, "centre_eV": -4.15, "lower_mark_eV": -9.0, "upper_mark_eV": -0.6}}, "states_at_the_fermi_level_per_eV_per_atom": 0.42, "mean_states_per_eV_per_atom_in_ranges_from_the_fermi_level": {"−1.5 to 0 eV": 0.39, "−0.3 to 0 eV": 0.41, "0 to 0.3 eV": 0.4, "0 to 1.5 eV": 0.43}, "shares_at_the_fermi_level_percent": {"Ga 4p": 53, "Ga 4s": 21, "In 5p": 15, "In 5s": 8, "the rest": 3}, "states_at_the_fermi_level_per_eV_per_atom_of_its_element": {"In 5s": 0.13, "In 5p": 0.25, "Ga 4s": 0.12, "Ga 4p": 0.29}}, "structure": {"cell": {"a": 6.222, "c": 4.841}, "sites": [["In", "2c", "1/3", "2/3", 0.25], ["Ga", "6h", 0.8432, 0.6864, 0.25]], "relaxed_in": "r²SCAN", "starting_structure": "a calculated one from the Alexandria database"}, "ground_state": {"method": "r²SCAN", "program": "our DFT code", "energy_above_hull_meV_per_atom": 150, "magnetic_order": "none"}, "notes_on_the_results": {"notes": ["Within 1.5 eV of the Fermi level the density of states, per eV and atom and averaged over about 0.1 eV, is highest (0.51) at +1.00 eV. Within 1.5 eV of the Fermi level it is lowest (0.35) at −1.15 eV.", "The remaining notes are on the crystal's structure and ground state.", "Started from a learned potential's guess instead, DFT relaxes the crystal into another form, with space group P6_3/mmc and 21.03 Å³ per atom, which is 3 meV per atom lower.", "Another structure of this formula, one from Alexandria in space group Cmcm, lies 74 meV per atom below the crystal."]}, "run_times": {"this_property": ["Our DFT code, r²SCAN single point with density of states (8 atoms, 392 k-points, 2,016-point k-mesh for the density of states): 37 s on 4 vCPUs (Intel Xeon)."]}}